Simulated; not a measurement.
{"formula": "Gd6FeBi2", "space_group": "P-62m", "property": "magnetic ground state among collinear orders", "method": {"name": "r²SCAN+rVV10", "program": "dft", "known_error": "On metals of V to Ni other than oxides and halides in our tests, it told rightly whether a magnet has a net moment or is an antiferromagnet in 82 of 96, made strong magnets' net moments 14% too large on average, and gave moments to 13 of 22 that have no magnetic order. Its competing phases and elements may have used one too. Put on one zero, their energies agreed within 0.13 meV per atom in nine of ten, but about one magnetic run in fifty ended in another state."}, "notes": ["The moments are spins alone, and a site's is that within a sphere whose radius is about 0.4 of its atom's shortest bond.", "A label such as Gd1 counts that element's sites, in the structure's order.", "The values with spin–orbit coupling rest on a further run, with no atom moved and the spins started along c. All the others leave it out.", "The polarisation is averaged over about 0.1 eV.", "Moments that are too large can reverse the polarisation's sign, as they do in iron.", "In our tests, without rVV10, r²SCAN made most magnetic metals' net moments too large, a few by over half. A weak moment can be several times too large, and even a large one may not be real."], "caution": "Some of these results are doubtful; see the notes after them.", "values": {"magnetic_order": "ferrimagnetic", "kind_of_order_is_decided_in_this_method": true, "net_moment_μB_per_formula_unit": 46.1, "magnetisation_T": 2.09, "site_moments_μB": {"Gd1": 7.52, "Gd2": 7.43, "Fe": -2.78, "Bi": -0.09}, "spin_polarisation_at_fermi_level_percent": 40, "with_spin_orbit": {"sizes_of_spin_moments_μB": {"Gd": 7.44, "Fe": 2.77}, "net_spin_moment_μB_per_formula_unit": 45.97}, "without_it_on_the_same_k_points": {"sizes_of_spin_moments_μB": {"Gd": 7.47, "Fe": 2.78}, "net_spin_moment_μB_per_formula_unit": 46.13}, "list_of_orders": [{"order": "the ground state's order (spins opposed in none of the Fe–Fe pairs at 4.24 Å, none of the Gd1–Gd2 pairs at 3.64 Å, all of the Fe–Gd2 pairs at 2.89 Å and all of the Fe–Gd1 pairs at 3.44 Å)", "energy_meV_per_magnetic_atom": -144}, {"order": "spins opposed in all of the Fe–Fe pairs at 4.24 Å, half of the Gd1–Gd2 pairs at 3.64 Å, half of the Fe–Gd2 pairs at 2.89 Å and all of the Fe–Gd1 pairs at 3.44 Å", "energy_meV_per_magnetic_atom": -22}, {"order": "spins opposed in none of the Fe–Fe pairs at 4.24 Å, all of the Gd1–Gd2 pairs at 3.64 Å, all of the Fe–Gd2 pairs at 2.89 Å and none of the Fe–Gd1 pairs at 3.44 Å", "energy_meV_per_magnetic_atom": -1.5}, {"order": "parallel spins", "energy_meV_per_magnetic_atom": 0}]}, "structure": {"cell": {"a": 8.365, "c": 4.242}, "sites": [["Gd", "3f", 0.4112, 0, 0], ["Gd", "3g", 0.7647, 0, 0.5], ["Fe", "1a", 0, 0, 0], ["Bi", "2d", "1/3", "2/3", 0.5]], "relaxed_in": "r²SCAN+rVV10", "starting_structure": "a measured one from the Crystallography Open Database"}, "ground_state": {"method": "r²SCAN+rVV10", "program": "dft", "energy_above_hull_meV_per_atom": 0}, "notes_on_the_results": {"notes": ["By their coarse meshes of k-points, the list's energies can be several meV off.", "Spins are opposed in all of the Fe–Gd2 pairs at 2.89 Å and in none of the Gd2–Gd2 pairs at 3.41 Å.", "This is the lowest state found from 38 collinear starts. The list's distances and energies, per Gd or Fe atom, are from rougher runs with fewer k-points, on one structure close to the final one. With the two compared states relaxed and with the full k-points, this state lies 126 meV per Gd or Fe atom below parallel spins. The list leaves out further states, from +21 up."]}}